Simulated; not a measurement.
{"formula": "Sc4Os7Ge6", "space_group": "Im-3m", "property": "a calculation that gave no result", "of": {"calculation": "the spins' linear response", "settings": {"transition": "Curie", "functional": "r2SCAN"}}, "method": {"name": "the spins' linear response, for the crystal as relaxed in r²SCAN", "program": "dft"}, "caution": "The crystal's structure or ground state is in some doubt; see the notes after the results.", "structure": {"cell": {"a": 8.132}, "sites": [["Sc", "8c", 0.25, 0.25, 0.25], ["Os", "2a", 0, 0, 0], ["Os", "12d", 0.25, 0, 0.5], ["Ge", "12e", 0.3063, 0, 0]], "relaxed_in": "r²SCAN", "starting_structure": "a calculated one from the Materials Project"}, "ground_state": {"method": "r²SCAN", "program": "dft", "energy_above_hull_meV_per_atom": 29, "magnetic_order": "ferromagnetic", "kind_of_order_is_decided_in_this_method": false}, "notes_on_the_results": {"notes": ["The calculation in r²SCAN gave no ordering temperature. In this calculation the moments die, so there is nothing to couple.", "The remaining notes are on the crystal's structure and ground state.", "The magnetic order is undecided, since the lowest states are too close to rank with confidence. DFT often gives a metal weak moments that the real one lacks, so this one's may not be real.", "The moments vanish in a run with spin–orbit coupling, so the magnetic order that is given may exist only without it."]}, "run_times": {"this_calculation": ["r²SCAN single point (17 atoms, 4×4×4 k-mesh, spin-polarised, light settings): 14 s on 4 vCPUs (AMD EPYC)."]}}